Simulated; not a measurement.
{"formula": "MnRuRhSb", "space_group": "F-43m", "property": "Bader charges", "method": {"name": "r²SCAN, with Bader's analysis of the density", "program": "our DFT code", "known_error": "In our tests on over 100 crystals, our DFT code's and VASP's mean charges of an element differed by 0.01 e in the median, and by about 0.3 e at most, in perchlorates, where our DFT code's match a calculation with all the electrons."}, "notes": ["A Bader charge is not an oxidation state: in a salt it's usually smaller, and in an alloy it also counts how the atoms share the space.", "Our own script averages the atoms' charges, and gives any maximum of the density on a bond between two like atoms of a non-metal or metalloid to those atoms.", "Electrons between the atoms, as in an electride, count as an atom's unless the density has a maximum there.", "The values leave out spin–orbit coupling.", "The remaining notes are on the crystal's structure and ground state.", "r²SCAN can give a metal moments that are too large, or that the real one lacks, and can choose the wrong order."], "values": {"mean_charges_e": {"Mn": 0.84, "Ru": -0.58, "Rh": -0.68, "Sb": 0.42}, "mean_basin_volumes_Å3": {"Mn": 10.5, "Ru": 16.9, "Rh": 16.8, "Sb": 16.6}}, "structure": {"cell": {"a": 6.238}, "sites": [["Mn", "4a", 0, 0, 0], ["Ru", "4c", 0.25, 0.25, 0.25], ["Rh", "4d", 0.75, 0.75, 0.75], ["Sb", "4b", 0.5, 0.5, 0.5]], "relaxed_in": "r²SCAN", "starting_structure": "a calculated one from the Alexandria database"}, "ground_state": {"method": "r²SCAN", "program": "our DFT code", "energy_above_hull_meV_per_atom": 16, "magnetic_order": "ferromagnetic"}, "run_times": {"this_property": ["Our DFT code, r²SCAN single point with Bader charges (4 atoms, 15×15×15 k-mesh, spin-polarised): 49 s on 4 vCPUs (AMD EPYC)."]}}